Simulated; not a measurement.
{"formula": "PbF2", "space_group": "Fm-3m", "property": "the elastic constants, and the bulk, shear and Young's moduli", "method": {"name": "small strains, starting from the crystal as relaxed in r²SCAN+rVV10", "program": "our DFT code", "run_in": "r²SCAN+rVV10", "as_run": ["Our DFT code strained the relaxed crystal, in r²SCAN+rVV10."], "in_general": "The cell is strained slightly along each independent direction, its atoms are relaxed, and the elastic constants are read from the stresses, in the ground state's own method and magnetic order. The moduli are Hill's means for a dense polycrystal at 0 K. They say how a perfect crystal gives at first, and nothing of when it yields or breaks. Our DFT code, VASP or ABINIT gives the forces and stresses, and our own scripts fit the constants to them. Outside our DFT code they also relax the atoms, and they correct VASP's stress for its cutoff."}, "notes": ["Our DFT code strained the relaxed crystal, in r²SCAN+rVV10."], "structure": {"cell": {"a": 5.892}, "sites": [["Pb", "4a", 0, 0, 0], ["F", "8c", 0.25, 0.25, 0.25]], "relaxed_in": "r²SCAN+rVV10", "starting_structure": "a measured one from the Crystallography Open Database"}, "values": {"bulk_modulus_in_GPa": 81, "shear_modulus_in_GPa": 25, "Young's_modulus_in_GPa": 67}, "notes_on_the_results": {"notes": ["Elastic constants in GPa (atoms relaxed under strains of about 1%): C₁₁ = 116, C₁₂ = 63.3, C₄₄ = 23.4.", "A polycrystal, by Hill's mean: bulk modulus 81.0 GPa, shear modulus 24.6 GPa, Young's modulus 67.0 GPa, Poisson's ratio 0.36."]}, "run_times": {"this_calculation": ["Our DFT code, r²SCAN+rVV10 relaxation in a fixed cell for the elastic constants, 2 runs (3 atoms, 7×7×7 k-mesh, 3 steps): 11 to 12 s each on 4 vCPUs (Intel Xeon)."]}}